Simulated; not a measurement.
{"series": "on α-cristobalite SiO₂(101) with 4.9 single silanols per nm²: first GaMe₃ binds at O–H and loses Me as CH₄; then H₂O replaces the grafted group's Me with OH, releasing CH₄ (twice); and in this step MCl₄ binds at the grafted group's O–H and loses Cl as HCl", "what_changes": "the central atom M", "about": "These values are gathered from the members' own records, and the series may have further members that aren't given here. A pair of members is compared in the methods that have both. The methods disagree on it if two put it in opposite orders, each by more than any stated margin, and it's otherwise too close to tell if one is within that margin. Signs are counted likewise. A percentage is null where the mean size is within the margin. Agreement between methods doesn't show that they're right.", "quantities": [{"quantity": "the barrier from the lowest earlier minimum on the surface to the saddle, in eV", "methods_and_checks": ["Plane-wave PAW DFT on slabs in VASP 6.6.1, with no zero-point terms. A learned potential proposed the structures, r²SCAN+rVV10 converged them, and any other method is a single point on those. This sort of step missed our check against measurements. Against 4 measured apparent activation energies, of silanes with silica's OH and of water with Al–CH₃, with zero-point terms added, r²SCAN+rVV10 was off by 0.27 eV on average (31% of their mean size), and too low in 2. On the same structures the error was 0.26 eV (30%) in HSE06-D3(BJ), 0.28 eV (33%) in rev-vdW-DF2, 0.48 eV (56%) in RPBE. Of 5 differences over 0.3 eV between those cases, r²SCAN+rVV10 had the right sign in 3, and was off by 0.45 eV (55%) on average. One reference was measured in supercritical CO₂, and one is our slope through two measured rates. No barrier of a metal precursor, or on a nitride, was checked. As a rough test of energies, one molecule's ligand exchanges in r²SCAN+rVV10 released this share of a whole cycle's measured heat, which includes the film's condensation: 72% for Al₂O₃. These checks, and any counts of repeated searches, are from calculations in our DFT code, another code. On our DFT code's structures for 81 cases, VASP's barriers and energies differed from that code's by a mean 0.016 eV in r²SCAN+rVV10 (1.4% of their mean size), by 0.009 eV or less in HSE06-D3(BJ) and RPBE (under 1%), and by 0.031 eV in rev-vdW-DF2 (3%). In the 38 quickest of 64 cases that were repeated whole, r²SCAN+rVV10's values differed by a median 0.013 eV (1%). But three of those searches ended with another path or site, and had values up to fourfold, or 1.5 eV, apart. RPBE has no dispersion term, so can put a state that dispersion binds, as it does a large adsorbed molecule, far too high. The methods' agreement is therefore also counted without it."], "members": [{"member": "Si", "note": "Only a part of the step has a saddle."}, {"member": "Ti", "note": "Its own record lists a doubt. It counts from a metastable hydroxide, unlike some other steps on grafted hydroxides, so a difference from those can be that of their forms. In such a lowest product the bridging O usually keeps an H, and the graft can gain a further bond to the surface, which the value includes.", "r²SCAN+rVV10": 0.76, "HSE06-D3(BJ)": 0.77, "rev-vdW-DF2": 0.64, "RPBE": 0.2}, {"member": "Zr", "note": "Its own record lists a doubt. It counts from a metastable hydroxide, unlike some other steps on grafted hydroxides, so a difference from those can be that of their forms. In such a lowest product the bridging O usually keeps an H, and the graft can gain a further bond to the surface, which the value includes.", "r²SCAN+rVV10": 1.02, "HSE06-D3(BJ)": 1.04, "rev-vdW-DF2": 0.91, "RPBE": 0.87}], "agreement": {"margin": 0.03, "all methods but RPBE": {"on_each_member's_sign": {"agree": 2, "disagree": 0}, "on_each_pair's_order": {"agree": 1, "disagree": 0}}, "all methods": {"on_each_member's_sign": {"agree": 2, "disagree": 0}, "on_each_pair's_order": {"agree": 1, "disagree": 0}}, "HSE06-D3(BJ) against r²SCAN+rVV10": {"on_each_member's_sign": {"agree": 2, "disagree": 0}, "on_each_pair's_order": {"agree": 1, "disagree": 0}, "mean_difference": 0.015, "mean_absolute_difference_as_percent_of_the_mean_size": 1.7, "mean_absolute_difference_in_changes_between_members_as_percent_of_their_mean_size": 3.8}, "rev-vdW-DF2 against r²SCAN+rVV10": {"on_each_member's_sign": {"agree": 2, "disagree": 0}, "on_each_pair's_order": {"agree": 1, "disagree": 0}, "mean_difference": -0.115, "mean_absolute_difference_as_percent_of_the_mean_size": 12.9, "mean_absolute_difference_in_changes_between_members_as_percent_of_their_mean_size": 3.8}, "RPBE against r²SCAN+rVV10": {"on_each_member's_sign": {"agree": 2, "disagree": 0}, "on_each_pair's_order": {"agree": 1, "disagree": 0}, "mean_difference": -0.355, "mean_absolute_difference_as_percent_of_the_mean_size": 39.9, "mean_absolute_difference_in_changes_between_members_as_percent_of_their_mean_size": 157.7}}}, {"quantity": "the largest rise on the whole way from the reactants to the products, any desorption included, in eV", "methods_and_checks": ["Plane-wave PAW DFT on slabs in VASP 6.6.1, with no zero-point terms. A learned potential proposed the structures, r²SCAN+rVV10 converged them, and any other method is a single point on those. This sort of step missed our check against measurements. Against 4 measured apparent activation energies, of silanes with silica's OH and of water with Al–CH₃, with zero-point terms added, r²SCAN+rVV10 was off by 0.27 eV on average (31% of their mean size), and too low in 2. On the same structures the error was 0.26 eV (30%) in HSE06-D3(BJ), 0.28 eV (33%) in rev-vdW-DF2, 0.48 eV (56%) in RPBE. Of 5 differences over 0.3 eV between those cases, r²SCAN+rVV10 had the right sign in 3, and was off by 0.45 eV (55%) on average. One reference was measured in supercritical CO₂, and one is our slope through two measured rates. No barrier of a metal precursor, or on a nitride, was checked. As a rough test of energies, one molecule's ligand exchanges in r²SCAN+rVV10 released this share of a whole cycle's measured heat, which includes the film's condensation: 72% for Al₂O₃. These checks, and any counts of repeated searches, are from calculations in our DFT code, another code. On our DFT code's structures for 81 cases, VASP's barriers and energies differed from that code's by a mean 0.016 eV in r²SCAN+rVV10 (1.4% of their mean size), by 0.009 eV or less in HSE06-D3(BJ) and RPBE (under 1%), and by 0.031 eV in rev-vdW-DF2 (3%). In the 38 quickest of 64 cases that were repeated whole, r²SCAN+rVV10's values differed by a median 0.013 eV (1%). But three of those searches ended with another path or site, and had values up to fourfold, or 1.5 eV, apart. RPBE has no dispersion term, so can put a state that dispersion binds, as it does a large adsorbed molecule, far too high. The methods' agreement is therefore also counted without it."], "members": [{"member": "Si", "note": "Its own record lists a doubt. One of its bonds parts where no saddle was located, so its value may be too low. It counts from a metastable hydroxide, unlike some other steps on grafted hydroxides, so a difference from those can be that of their forms.", "r²SCAN+rVV10": 0.42, "HSE06-D3(BJ)": 0.48, "rev-vdW-DF2": 0.42, "RPBE": 0.58}, {"member": "Ti", "note": "Its own record lists a doubt. It counts from a metastable hydroxide, unlike some other steps on grafted hydroxides, so a difference from those can be that of their forms. In such a lowest product the bridging O usually keeps an H, and the graft can gain a further bond to the surface, which the value includes.", "r²SCAN+rVV10": 0.76, "HSE06-D3(BJ)": 0.77, "rev-vdW-DF2": 0.64, "RPBE": 0.38}, {"member": "Zr", "note": "Its own record lists a doubt. It counts from a metastable hydroxide, unlike some other steps on grafted hydroxides, so a difference from those can be that of their forms. In such a lowest product the bridging O usually keeps an H, and the graft can gain a further bond to the surface, which the value includes.", "r²SCAN+rVV10": 1.33, "HSE06-D3(BJ)": 1.3, "rev-vdW-DF2": 1.17, "RPBE": 0.87}], "agreement": {"margin": 0.03, "all methods but RPBE": {"on_each_member's_sign": {"agree": 3, "disagree": 0}, "on_each_pair's_order": {"agree": 3, "disagree": 0}}, "all methods": {"on_each_member's_sign": {"agree": 3, "disagree": 0}, "on_each_pair's_order": {"agree": 2, "disagree": 1}}, "HSE06-D3(BJ) against r²SCAN+rVV10": {"on_each_member's_sign": {"agree": 3, "disagree": 0}, "on_each_pair's_order": {"agree": 3, "disagree": 0}, "mean_difference": 0.0133, "mean_absolute_difference_as_percent_of_the_mean_size": 4.0, "mean_absolute_difference_in_changes_between_members_as_percent_of_their_mean_size": 9.9}, "rev-vdW-DF2 against r²SCAN+rVV10": {"on_each_member's_sign": {"agree": 3, "disagree": 0}, "on_each_pair's_order": {"agree": 3, "disagree": 0}, "mean_difference": -0.0933, "mean_absolute_difference_as_percent_of_the_mean_size": 11.2, "mean_absolute_difference_in_changes_between_members_as_percent_of_their_mean_size": 17.6}, "RPBE against r²SCAN+rVV10": {"on_each_member's_sign": {"agree": 3, "disagree": 0}, "on_each_pair's_order": {"agree": 2, "disagree": 1}, "mean_difference": -0.227, "mean_absolute_difference_as_percent_of_the_mean_size": 39.8, "mean_absolute_difference_in_changes_between_members_as_percent_of_their_mean_size": 68.1}}}, {"quantity": "the saddle's energy from the gas, in eV", "methods_and_checks": ["Plane-wave PAW DFT on slabs in VASP 6.6.1, with no zero-point terms. A learned potential proposed the structures, r²SCAN+rVV10 converged them, and any other method is a single point on those. This sort of step missed our check against measurements. Against 4 measured apparent activation energies, of silanes with silica's OH and of water with Al–CH₃, with zero-point terms added, r²SCAN+rVV10 was off by 0.27 eV on average (31% of their mean size), and too low in 2. On the same structures the error was 0.26 eV (30%) in HSE06-D3(BJ), 0.28 eV (33%) in rev-vdW-DF2, 0.48 eV (56%) in RPBE. Of 5 differences over 0.3 eV between those cases, r²SCAN+rVV10 had the right sign in 3, and was off by 0.45 eV (55%) on average. One reference was measured in supercritical CO₂, and one is our slope through two measured rates. No barrier of a metal precursor, or on a nitride, was checked. As a rough test of energies, one molecule's ligand exchanges in r²SCAN+rVV10 released this share of a whole cycle's measured heat, which includes the film's condensation: 72% for Al₂O₃. These checks, and any counts of repeated searches, are from calculations in our DFT code, another code. On our DFT code's structures for 81 cases, VASP's barriers and energies differed from that code's by a mean 0.016 eV in r²SCAN+rVV10 (1.4% of their mean size), by 0.009 eV or less in HSE06-D3(BJ) and RPBE (under 1%), and by 0.031 eV in rev-vdW-DF2 (3%). In the 38 quickest of 64 cases that were repeated whole, r²SCAN+rVV10's values differed by a median 0.013 eV (1%). But three of those searches ended with another path or site, and had values up to fourfold, or 1.5 eV, apart. RPBE has no dispersion term, so can put a state that dispersion binds, as it does a large adsorbed molecule, far too high. The methods' agreement is therefore also counted without it."], "members": [{"member": "Si", "note": "Only a part of the step has a saddle."}, {"member": "Ti", "note": "Its own record lists a doubt. It counts from a metastable hydroxide, unlike some other steps on grafted hydroxides, so a difference from those can be that of their forms. In such a lowest product the bridging O usually keeps an H, and the graft can gain a further bond to the surface, which the value includes.", "r²SCAN+rVV10": -0.4, "HSE06-D3(BJ)": -0.41, "rev-vdW-DF2": -0.3, "RPBE": 0.38}, {"member": "Zr", "note": "Its own record lists a doubt. It counts from a metastable hydroxide, unlike some other steps on grafted hydroxides, so a difference from those can be that of their forms. In such a lowest product the bridging O usually keeps an H, and the graft can gain a further bond to the surface, which the value includes.", "r²SCAN+rVV10": -0.74, "HSE06-D3(BJ)": -0.76, "rev-vdW-DF2": -0.6, "RPBE": 0.51}], "agreement": {"margin": 0.03, "all methods but RPBE": {"on_each_member's_sign": {"agree": 2, "disagree": 0}, "on_each_pair's_order": {"agree": 1, "disagree": 0}}, "all methods": {"on_each_member's_sign": {"agree": 0, "disagree": 2}, "on_each_pair's_order": {"agree": 0, "disagree": 1}}, "HSE06-D3(BJ) against r²SCAN+rVV10": {"on_each_member's_sign": {"agree": 2, "disagree": 0}, "on_each_pair's_order": {"agree": 1, "disagree": 0}, "mean_difference": -0.015, "mean_absolute_difference_as_percent_of_the_mean_size": 2.6, "mean_absolute_difference_in_changes_between_members_as_percent_of_their_mean_size": 2.9}, "rev-vdW-DF2 against r²SCAN+rVV10": {"on_each_member's_sign": {"agree": 2, "disagree": 0}, "on_each_pair's_order": {"agree": 1, "disagree": 0}, "mean_difference": 0.12, "mean_absolute_difference_as_percent_of_the_mean_size": 21.1, "mean_absolute_difference_in_changes_between_members_as_percent_of_their_mean_size": 11.8}, "RPBE against r²SCAN+rVV10": {"on_each_member's_sign": {"agree": 0, "disagree": 2}, "on_each_pair's_order": {"agree": 0, "disagree": 1}, "mean_difference": 1.02, "mean_absolute_difference_as_percent_of_the_mean_size": 178.1, "mean_absolute_difference_in_changes_between_members_as_percent_of_their_mean_size": 138.2}}}, {"quantity": "the adsorption energy, in eV", "methods_and_checks": ["Plane-wave PAW DFT on slabs in VASP 6.6.1, with no zero-point terms. A learned potential proposed the structures, r²SCAN+rVV10 converged them, and any other method is a single point on those. This sort of step missed our check against measurements. Against 4 measured apparent activation energies, of silanes with silica's OH and of water with Al–CH₃, with zero-point terms added, r²SCAN+rVV10 was off by 0.27 eV on average (31% of their mean size), and too low in 2. On the same structures the error was 0.26 eV (30%) in HSE06-D3(BJ), 0.28 eV (33%) in rev-vdW-DF2, 0.48 eV (56%) in RPBE. Of 5 differences over 0.3 eV between those cases, r²SCAN+rVV10 had the right sign in 3, and was off by 0.45 eV (55%) on average. One reference was measured in supercritical CO₂, and one is our slope through two measured rates. No barrier of a metal precursor, or on a nitride, was checked. As a rough test of energies, one molecule's ligand exchanges in r²SCAN+rVV10 released this share of a whole cycle's measured heat, which includes the film's condensation: 72% for Al₂O₃. These checks, and any counts of repeated searches, are from calculations in our DFT code, another code. On our DFT code's structures for 81 cases, VASP's barriers and energies differed from that code's by a mean 0.016 eV in r²SCAN+rVV10 (1.4% of their mean size), by 0.009 eV or less in HSE06-D3(BJ) and RPBE (under 1%), and by 0.031 eV in rev-vdW-DF2 (3%). In the 38 quickest of 64 cases that were repeated whole, r²SCAN+rVV10's values differed by a median 0.013 eV (1%). But three of those searches ended with another path or site, and had values up to fourfold, or 1.5 eV, apart. RPBE has no dispersion term, so can put a state that dispersion binds, as it does a large adsorbed molecule, far too high. The methods' agreement is therefore also counted without it."], "members": [{"member": "Si", "note": "Its own record lists a doubt. It counts from a metastable hydroxide, unlike some other steps on grafted hydroxides, so a difference from those can be that of their forms.", "r²SCAN+rVV10": -0.5, "HSE06-D3(BJ)": -0.58, "rev-vdW-DF2": -0.46, "RPBE": 0.23}, {"member": "Ti", "note": "Its own record lists a doubt. It counts from a metastable hydroxide, unlike some other steps on grafted hydroxides, so a difference from those can be that of their forms. In such a lowest product the bridging O usually keeps an H, and the graft can gain a further bond to the surface, which the value includes.", "r²SCAN+rVV10": -1.16, "HSE06-D3(BJ)": -1.17, "rev-vdW-DF2": -0.95, "RPBE": 0.18}, {"member": "Zr", "note": "Its own record lists a doubt. It counts from a metastable hydroxide, unlike some other steps on grafted hydroxides, so a difference from those can be that of their forms. In such a lowest product the bridging O usually keeps an H, and the graft can gain a further bond to the surface, which the value includes.", "r²SCAN+rVV10": -1.76, "HSE06-D3(BJ)": -1.8, "rev-vdW-DF2": -1.5, "RPBE": -0.36}], "agreement": {"margin": 0.03, "all methods but RPBE": {"on_each_member's_sign": {"agree": 3, "disagree": 0}, "on_each_pair's_order": {"agree": 3, "disagree": 0}}, "all methods": {"on_each_member's_sign": {"agree": 1, "disagree": 2}, "on_each_pair's_order": {"agree": 3, "disagree": 0}}, "HSE06-D3(BJ) against r²SCAN+rVV10": {"on_each_member's_sign": {"agree": 3, "disagree": 0}, "on_each_pair's_order": {"agree": 3, "disagree": 0}, "mean_difference": -0.0433, "mean_absolute_difference_as_percent_of_the_mean_size": 3.8, "mean_absolute_difference_in_changes_between_members_as_percent_of_their_mean_size": 5.6}, "rev-vdW-DF2 against r²SCAN+rVV10": {"on_each_member's_sign": {"agree": 3, "disagree": 0}, "on_each_pair's_order": {"agree": 3, "disagree": 0}, "mean_difference": 0.17, "mean_absolute_difference_as_percent_of_the_mean_size": 14.9, "mean_absolute_difference_in_changes_between_members_as_percent_of_their_mean_size": 17.5}, "RPBE against r²SCAN+rVV10": {"on_each_member's_sign": {"agree": 1, "disagree": 2}, "on_each_pair's_order": {"agree": 3, "disagree": 0}, "mean_difference": 1.16, "mean_absolute_difference_as_percent_of_the_mean_size": 101.5, "mean_absolute_difference_in_changes_between_members_as_percent_of_their_mean_size": 53.2}}}, {"quantity": "the reaction energy, in eV", "methods_and_checks": ["Plane-wave PAW DFT on slabs in VASP 6.6.1, with no zero-point terms. A learned potential proposed the structures, r²SCAN+rVV10 converged them, and any other method is a single point on those. This sort of step missed our check against measurements. Against 4 measured apparent activation energies, of silanes with silica's OH and of water with Al–CH₃, with zero-point terms added, r²SCAN+rVV10 was off by 0.27 eV on average (31% of their mean size), and too low in 2. On the same structures the error was 0.26 eV (30%) in HSE06-D3(BJ), 0.28 eV (33%) in rev-vdW-DF2, 0.48 eV (56%) in RPBE. Of 5 differences over 0.3 eV between those cases, r²SCAN+rVV10 had the right sign in 3, and was off by 0.45 eV (55%) on average. One reference was measured in supercritical CO₂, and one is our slope through two measured rates. No barrier of a metal precursor, or on a nitride, was checked. As a rough test of energies, one molecule's ligand exchanges in r²SCAN+rVV10 released this share of a whole cycle's measured heat, which includes the film's condensation: 72% for Al₂O₃. These checks, and any counts of repeated searches, are from calculations in our DFT code, another code. On our DFT code's structures for 81 cases, VASP's barriers and energies differed from that code's by a mean 0.016 eV in r²SCAN+rVV10 (1.4% of their mean size), by 0.009 eV or less in HSE06-D3(BJ) and RPBE (under 1%), and by 0.031 eV in rev-vdW-DF2 (3%). In the 38 quickest of 64 cases that were repeated whole, r²SCAN+rVV10's values differed by a median 0.013 eV (1%). But three of those searches ended with another path or site, and had values up to fourfold, or 1.5 eV, apart. RPBE has no dispersion term, so can put a state that dispersion binds, as it does a large adsorbed molecule, far too high. The methods' agreement is therefore also counted without it."], "members": [{"member": "Si", "note": "Its own record lists a doubt. In RPBE another of its products lies lower. It counts from a metastable hydroxide, unlike some other steps on grafted hydroxides, so a difference from those can be that of their forms.", "r²SCAN+rVV10": -0.68, "HSE06-D3(BJ)": -0.75, "rev-vdW-DF2": -0.61, "RPBE": -0.21}, {"member": "Ti", "note": "Its own record lists a doubt. In RPBE another of its products lies lower. It counts from a metastable hydroxide, unlike some other steps on grafted hydroxides, so a difference from those can be that of their forms. In such a lowest product the bridging O usually keeps an H, and the graft can gain a further bond to the surface, which the value includes.", "r²SCAN+rVV10": -0.53, "HSE06-D3(BJ)": -0.55, "rev-vdW-DF2": -0.4, "RPBE": -0.09}, {"member": "Zr", "note": "Its own record lists a doubt. It counts from a metastable hydroxide, unlike some other steps on grafted hydroxides, so a difference from those can be that of their forms. In such a lowest product the bridging O usually keeps an H, and the graft can gain a further bond to the surface, which the value includes.", "r²SCAN+rVV10": -0.86, "HSE06-D3(BJ)": -0.89, "rev-vdW-DF2": -0.73, "RPBE": -0.39}], "agreement": {"margin": 0.03, "all methods but RPBE": {"on_each_member's_sign": {"agree": 3, "disagree": 0}, "on_each_pair's_order": {"agree": 3, "disagree": 0}}, "all methods": {"on_each_member's_sign": {"agree": 3, "disagree": 0}, "on_each_pair's_order": {"agree": 3, "disagree": 0}}, "HSE06-D3(BJ) against r²SCAN+rVV10": {"on_each_member's_sign": {"agree": 3, "disagree": 0}, "on_each_pair's_order": {"agree": 3, "disagree": 0}, "mean_difference": -0.04, "mean_absolute_difference_as_percent_of_the_mean_size": 5.8, "mean_absolute_difference_in_changes_between_members_as_percent_of_their_mean_size": 15.2}, "rev-vdW-DF2 against r²SCAN+rVV10": {"on_each_member's_sign": {"agree": 3, "disagree": 0}, "on_each_pair's_order": {"agree": 3, "disagree": 0}, "mean_difference": 0.11, "mean_absolute_difference_as_percent_of_the_mean_size": 15.9, "mean_absolute_difference_in_changes_between_members_as_percent_of_their_mean_size": 18.2}, "RPBE against r²SCAN+rVV10": {"on_each_member's_sign": {"agree": 3, "disagree": 0}, "on_each_pair's_order": {"agree": 3, "disagree": 0}, "mean_difference": 0.46, "mean_absolute_difference_as_percent_of_the_mean_size": 66.7, "mean_absolute_difference_in_changes_between_members_as_percent_of_their_mean_size": 9.1}}}]}